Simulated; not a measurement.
{"formula": "C6H4Cl2N2NiS", "space_group": "Pmma", "property": "one free layer's structure and bands, and the energy to peel it off the crystal", "method": {"name": "r²SCAN+rVV10, with HSE06 for the gap that is marked so", "program": "dft", "known_error": "Layers with moments or a Hubbard U are all but untested against measurement, and in our tests of r²SCAN+rVV10 on others its exfoliation energies lay within the wide scatter of measurements for three crystals and 35% under the one measurement for a fourth, the gaps of 11 monolayers were on average a fifth narrower than tunnelling spectra give on a substrate (which itself narrows them), and the ionisation energies of three dichalcogenides were within 0.15 eV of the usual values on a substrate, so that with the narrow gaps their affinities came out 0.4 to 0.6 eV too large, while wide-gap BN's ionisation energy was 1.5 eV too small. Those tests were all without HSE06."}, "notes": ["The layer's values leave out spin–orbit coupling.", "The free layer keeps the order of spins that it has within the crystal, and no other was tried.", "The shortest contact between the crystal's layers is H–H.", "The layer was relaxed with about 14 Å of vacuum between its images, keeping its symmetry, and wasn't tested for distortions or unstable vibrations. Its cell is converged to about 0.3% by its stress, with any steps made between relaxations in fixed cells.", "The space group and the ground state are the bulk crystal's, as are the sizes of the errors in the later notes, though their warnings about the method hold for the layer too.", "The remaining notes are on the crystal's structure and ground state.", "Without a U, the gap in r²SCAN+rVV10 of a compound with moments on an open d shell can be several times too narrow.", "r²SCAN+rVV10 can choose the wrong magnetic order, or give one to a crystal that really has none."], "caution": "Some of these results are doubtful; see the notes after them.", "values": {"exfoliation_energy_meV_per_Å2": 17.0, "exfoliation_energy_meV_per_atom": 24, "layer_band_gap_eV": 1.55, "layer_gap_is_direct": false, "layer_least_direct_gap_eV": 1.84, "layer_valence_top_at": "Γ", "layer_conduction_bottom_at": "S", "layer_band_gap_hse06_eV": 2.31, "layer_ionisation_energy_eV": 5.21, "layer_electron_affinity_eV": 3.66, "layer_magnetic_order": "antiferromagnetic", "layer_thickness_between_outermost_nuclei_Å": 10.71, "layer_strain_when_freed_percent": 0.0, "layer_spacing_in_the_crystal_Å": 8.71, "shortest_contact_between_layers_Å": 2.55}, "structure": {"free_layer": {"layer_group_in_its_standard_setting": "pmma", "cell": {"a": 3.53, "b": 12.598, "gamma": 90.0}, "columns": ["element", "x", "y", "height_Å", "moment_within_its_sphere_μB"], "atoms": [["Ni", 0.0, 0.0, 0.0, -1.59], ["Ni", 0.0, 0.5, 0.0, 1.59], ["C", 0.0, 0.6938, -4.404, 0.0], ["C", 0.0, 0.8062, -4.404, 0.0], ["C", 0.0, 0.6361, -3.244, 0.0], ["C", 0.0, 0.8639, -3.244, 0.0], ["C", 0.0, 0.6931, -2.033, 0.0], ["C", 0.0, 0.8069, -2.033, 0.0], ["C", 0.0, 0.1931, 2.033, 0.0], ["C", 0.0, 0.3069, 2.033, 0.0], ["C", 0.0, 0.1361, 3.244, 0.0], ["C", 0.0, 0.3639, 3.244, 0.0], ["C", 0.0, 0.1938, 4.404, 0.0], ["C", 0.0, 0.3062, 4.404, 0.0], ["N", 0.0, 0.6528, -0.779, 0.04], ["N", 0.0, 0.8472, -0.779, -0.04], ["N", 0.0, 0.1528, 0.779, -0.04], ["N", 0.0, 0.3472, 0.779, 0.04], ["H", 0.0, 0.6523, -5.354, 0.0], ["H", 0.0, 0.8477, -5.354, 0.0], ["H", 0.0, 0.5504, -3.233, 0.0], ["H", 0.0, 0.9496, -3.233, 0.0], ["H", 0.0, 0.0504, 3.233, 0.0], ["H", 0.0, 0.4496, 3.233, 0.0], ["H", 0.0, 0.1523, 5.354, 0.0], ["H", 0.0, 0.3477, 5.354, 0.0], ["S", 0.0, 0.25, -0.28, 0.0], ["S", 0.0, 0.75, 0.28, 0.0], ["Cl", 0.5, 0.0517, -1.509, -0.12], ["Cl", 0.5, 0.4483, -1.509, 0.12], ["Cl", 0.5, 0.5517, 1.509, 0.12], ["Cl", 0.5, 0.9483, 1.509, -0.12]], "relaxed_in": "r²SCAN+rVV10"}, "bulk_crystal": {"cell": {"a": 12.598, "b": 3.53, "c": 8.707}, "sites": [["Ni", "2a", 0, 0, 0], ["C", "4i", 0.1361, 0, 0.3741], ["C", "4i", 0.1929, 0, 0.2347], ["C", "4i", 0.1937, 0, 0.5074], ["N", "4i", 0.1527, 0, 0.0908], ["H", "4i", 0.0505, 0, 0.3731], ["H", "4i", 0.1525, 0, 0.6166], ["S", "2e", 0.25, 0, 0.9691], ["Cl", "4j", 0.0516, 0.5, 0.8269]], "relaxed_in": "r²SCAN+rVV10", "starting_structure": "a measured one from the Crystallography Open Database"}}, "ground_state": {"method": "r²SCAN+rVV10", "program": "dft", "energy_above_hull_meV_per_atom": 249, "magnetic_order": "antiferromagnetic"}, "notes_on_the_results": {"notes": ["Where the edges lie is less sure than the gap, since other valleys may come close.", "In HSE06, by the DFT code, at the same positions and without spin–orbit coupling, the layer's gap is 2.31 eV. The crystal's gap in HSE06 is 2.17 eV."]}, "run_times": {"this_property": ["r²SCAN+rVV10 single point, 9 runs (32 atoms, spin-polarised): from 15 s to 23 s (both of those: 56 k-points) on 16 vCPUs (AMD EPYC), summing to 2.7 min.", "r²SCAN+rVV10 relaxation in a fixed cell, 4 runs (32 atoms, spin-polarised): from 29 s (14 k-points, cell with vacuum, 6 steps) to 37 s (14 k-points, cell with vacuum, 5 steps) on 16 vCPUs (AMD EPYC), summing to 2.2 min.", "r²SCAN+rVV10 single point with band energies, 2 runs (32 atoms, 14 k-points, spin-polarised, cell with vacuum): 29 s (bands at 20 k-points) and 58 s (bands at 45 k-points) on 16 vCPUs (AMD EPYC).", "HSE06 single point with band energies (32 atoms, 6 k-points, bands at 2 k-points, spin-polarised, cell with vacuum): 44 s on 32 vCPUs (AMD EPYC).", "HSE06 single point with band energies (32 atoms, 24 k-points, bands at 3 k-points, spin-polarised): 75 s on 16 vCPUs (AMD EPYC).", "Together these used 2.4 vCPU-hours."]}}